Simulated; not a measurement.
{"formula": "AlAs", "space_group": "F-43m", "property": "relaxed structure and ground state", "method": {"name": "r²SCANh", "program": "dft", "in_general": "The crystal is relaxed with density functional theory in a plane-wave PAW code, using r²SCANh, a hybrid of r²SCAN with a tenth of exact exchange, with spin. DFT starts from a learned potential's guess (PET-MAD or PET-OMat) where that lies near the starting structure, and from the starting structure too where the guess goes far. A few collinear magnetic orders are tried wherever a moment survives, and the relaxation keeps the starting symmetry unless such an order lowers it. All this is at 0 K, for perfectly ordered crystals, without zero-point energy, spin–orbit coupling, a Hubbard U or long-range dispersion forces. Here r²SCAN relaxes each crystal first and searches its magnetic orders. r²SCANh then relaxes it again on a coarser k-mesh, and its energy is corrected to the usual mesh by the change that r²SCAN shows between the two. That leaves an error of about 2 meV per atom in an insulator, and up to 20 in a metal. Where both functionals give a crystal no moments and a gap of over 0.15 eV, and r²SCAN shows that the coarser mesh displaces its structure, that is corrected in the same way."}, "structure": {"cell": {"a": 5.67}, "sites": [["Al", "4a", 0, 0, 0], ["As", "4c", 0.25, 0.25, 0.25]], "relaxed_in": "r²SCANh", "starting_structure": "a measured one from the Crystallography Open Database", "before_relaxation": {"space_group": "F-43m", "cell": {"a": 5.661}, "sites": [["Al", "4a", 0, 0, 0], ["As", "4c", 0.25, 0.25, 0.25]]}}, "values": {"volume_Å3_per_atom": 22.79, "density_g_per_cm3": 3.71, "formation_energy_eV_per_atom": -0.657, "band_gap_eV": 2.26, "least_direct_gap_eV": 3.15, "magnetic_order": "none"}, "measured": ["Measured at an unlisted temperature: a = 5.661 Å (Leszczynski et al., Crystal Research and Technology 27, 97, 1992; COD 1540257). The relaxed volume is 0.5% larger."], "notes_on_the_results": {"notes": ["Relaxed AlAs: space group F-43m, 2 atoms in the primitive cell, 22.79 Å³ per atom, 3.71 g/cm³", "Neighbours: Al has 4 As at 2.46 Å [AlAs₄ tetrahedron]. As has 4 Al at 2.46 Å.", "Formation energy: −0.657 eV per atom, from fcc Al (space group Fm-3m) and grey As (space group R-3m).", "Magnetism: no moments.", "r²SCAN had relaxed the crystal to 22.89 Å³ per atom.", "Band gap (r²SCANh): 2.26 eV, indirect, from Γ to X. The least direct gap is 3.15 eV, at Γ. On this structure r²SCAN's gap is 1.81 eV, and its least direct gap is 2.66 eV."]}, "run_times": {"this_calculation": ["r²SCAN single point, 4 runs (2 atoms): from 1 s (9×9×9 k-mesh) to 3 s (6×6×6 k-mesh, spin-polarised) on 4 vCPUs (Intel Xeon), summing to 6 s.", "r²SCAN relaxation (2 atoms, 6×6×6 k-mesh, 3 steps): 3 s on 4 vCPUs (Intel Xeon 6975P-C).", "r²SCANh relaxation (2 atoms, 5×5×5 k-mesh, 3 steps): 7 s on 16 vCPUs (Intel Xeon).", "r²SCAN single point with band energies, 4 runs (2 atoms, 6×6×6 k-mesh): from 1 s (bands at 52 k-points) to 1 s (bands at 11 k-points) on 4 vCPUs (Intel Xeon), summing to 4 s.", "r²SCANh single point with band energies (2 atoms, 6×6×6 k-mesh, bands at 1 k-point): 4 s on 16 vCPUs (Intel Xeon).", "Together these used 3.8 vCPU-minutes."]}}